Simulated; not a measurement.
{"formula": "P2Te2O9", "space_group": "Cc", "property": "point defect", "of": {"defect": "N on O's site", "site": ["O", "4a", 0.4754, 0.1082, 0.3872]}, "method": {"name": "HSE06 supercell at one k-point, with the atoms held where r²SCAN left them after a search in PBEsol, and corrected for its size", "program": "VASP 6.6.1, with our DFT code for the band gap and the permittivities, and pydefect 0.10.1 for the correction", "known_error": "Only two deep acceptors' levels were checked, which were 0.06 and 0.13 eV deeper than measured."}, "notes": ["Only the nearest neighbours are listed, so longer bonds may be left out.", "The remaining notes are on the crystal's structure and ground state.", "The gap in r²SCAN is typically 20 to 30% too narrow, by our tests.", "With spin–orbit coupling a gap in r²SCAN is usually too narrow, so it needn't be nearer the real one than the gap without."], "caution": "Some of these results are doubtful; see the notes after them.", "values": {"host_band_gap_eV": 5.07, "stable_charges": null, "transition_levels": [{"charges": "+3/0", "above_valence_band_eV": null, "below_conduction_band_eV": null}, {"charges": "0/-1", "above_valence_band_eV": 1.79, "below_conduction_band_eV": 3.28}]}, "structure": {"cell": {"a": 5.373, "b": 13.675, "c": 9.606, "beta": 103.4}, "sites": [["P", "4a", 0, 0.0971, 0], ["P", "4a", 0.0588, 0.1832, 0.5913], ["Te", "4a", 0.0252, 0.4697, 0.0574], ["Te", "4a", 0.256, 0.2104, 0.2947], ["O", "4a", 0.0051, 0.2039, 0.9519], ["O", "4a", 0.0103, 0.1909, 0.4268], ["O", "4a", 0.0411, 0.2831, 0.6618], ["O", "4a", 0.0736, 0.0934, 0.1651], ["O", "4a", 0.1932, 0.0352, 0.9415], ["O", "4a", 0.2297, 0.4455, 0.4416], ["O", "4a", 0.3296, 0.1407, 0.6469], ["O", "4a", 0.3566, 0.3842, 0.1314], ["O", "4a", 0.4754, 0.1082, 0.3872]], "relaxed_in": "r²SCAN", "starting_structure": "a measured one from the Crystallography Open Database"}, "ground_state": {"method": "r²SCAN", "program": "our DFT code", "energy_above_hull_meV_per_atom": 0, "magnetic_order": "none"}, "notes_on_the_results": {"notes": ["Charges from +3 to −1 were calculated, in a supercell of 78 atoms whose images lie 10.6 Å apart. There, at one mean-value k-point, away from Γ, VASP relaxed 18 defect structures with PBEsol, and then, with r²SCAN, the best at each charge that the defect held. A relaxation stops, often at its first step in the second functional, once it is predicted to gain under 4 meV more in the first or 8 meV in the second, and that gain is counted. One that runs out of steps may have up to 50 meV left. The size correction (after Kumagai and Oba) uses a static permittivity of 12.9 to 19.0 by axis. Of three sites it is on the one that is lowest at a charge of −1, by 0.15 and 0.16 eV in PBEsol. Its other charges were started only there, and on another site its levels may differ. Of the nine sites that O has, only three were calculated.", "VASP then ran HSE06 on five of the defect's structures and on the perfect cell, with the atoms held. Those are the states that were stable in r²SCAN or might become so, and the hybrid hasn't tested any other charge. The valence-band top is the perfect cell's highest level, moved by r²SCAN's step from its k-point to the true top, and the gap of 5.1 eV is HSE06's by our DFT code. These values leave out spin–orbit coupling, which narrows the ground state's gap by 0.14 eV.", "The study in r²SCAN has these doubts. The closed shell at a charge of +1 came out unstable beside a stable open one, from whose structure it wasn't started. So a lower form or spin of it may have been missed, and its energy and levels aren't settled. The hybrid ran only on its structures, so a level beside a charge of +1 isn't settled here either.", "As the Fermi level rises through the gap, the defect's charge seems to go from +3 to 0, then −1. (+3/0) isn't settled, and came out 0.92 eV above the valence-band top and 4.15 eV below the conduction-band bottom. It takes more than one electron at once (negative U), and there the charge +2 lies 0.35 eV higher and +1 lies 1.11 eV higher. (0/−1) lies 1.79 eV above the valence-band top and 3.28 eV below the conduction-band bottom.", "Counting from the valence-band top, the study from r²SCAN's energies, in the same gap, has (+3/0) at 0.79 eV; (0/−1) at 1.80 eV. Not all of that study's levels are settled.", "At a charge of −1, it has 2 Te at 1.87 Å, where O had 2 Te at 1.91 Å. At a charge of 0, with one unpaired electron and 82% of the atoms' spin on one N, it has 2 Te at 2.02 Å, where O had 2 Te at 1.91 Å. At a charge of +3, it has 2 O at 1.43 to 1.51 Å and 1 Te at 2.10 Å, where O had 2 Te at 1.91 Å (of which 1 Te is now 3.89 Å away), and lies 1.5 Å off the site, and one Te atom has moved 1.0 Å away from the defect's site.", "At a charge of +3, HSE06 leaves a force of 0.9 eV/Å, net of any in the perfect cell, on an atom, so that state might gain up to some tenths of an eV by relaxing.", "HSE06 often makes so wide a gap too narrow, by a few tenths of an eV or, in the widest, by over 2 eV, so levels may lie further from one edge or both than is given, and one just inside the true gap may be missed."]}, "run_times": {"this_property": ["Our DFT code, r²SCAN single point (26 atoms, 30 k-points): 17 s on 4 vCPUs (AMD EPYC).", "Our DFT code, HSE06 single point with band energies (26 atoms, 20 k-points, bands at 2 k-points): 90 s on 16 vCPUs (AMD EPYC).", "Our DFT code, r²SCAN single point with band energies (26 atoms, 75 k-points, bands at 4 k-points): 15 s on 16 vCPUs (AMD EPYC).", "Our DFT code, r²SCAN DFPT Γ-point phonons, permittivity and Born charges with their ground state (26 atoms, 30 k-points, further k-points of its own for the field's response): 74 s on 16 vCPUs (AMD EPYC).", "pydefect, finite-size charge corrections, 23 runs: 2 to 4 s each on 4 vCPUs, summing to 53 s.", "Its runs, timed or not, include those on the perfect crystal, and the semilocal search for the defect's structures."]}}